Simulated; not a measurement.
{"formula": "TaOF3", "space_group": "Cmcm", "property": "relaxed structure and formation energy", "method": {"name": "r²SCAN+rVV10", "program": "dft", "known_error": "On layered crystals in our tests, it missed measured formation enthalpies by 0.08 eV per atom and volumes by 1.9% on average; but in 131 F-rich crystals, r²SCAN+rVV10, mostly without a U, made every volume smaller than the measured one, by 6% on average. Its competing phases and elements may have used any of our builds. Put on one zero, their energies agreed within 0.13 meV per atom in nine of ten, but about one magnetic run in fifty ended in another state."}, "notes": ["A learned potential took the relaxation's first steps, and DFT finished it. No distortion of lower symmetry was looked for, except any that an order of spins or orbitals brings, so the crystal may be unstable against one.", "The values with spin–orbit coupling rest on a further run, with no atom moved. All the others leave it out.", "The hull is built from a list of measured and predicted phases of these elements, in the same method. Most of those were relaxed by a learned potential and then loosely by DFT, which in a few left the potential's cell as it was.", "In our tests the cohesive energies of 22 transition metals missed by 0.4 eV per atom on average, and a compound carries its elements' errors in proportion.", "A label such as F1 counts that element's sites, in the structure's order.", "The formation energy is relative to bcc Ta, O₂ molecules and F₂ molecules.", "In a wide-gap oxide of Ti, V, Nb, Ta, Mo or W, the gap in r²SCAN+rVV10 is typically 0 to 15% below the measured edge of absorption, by our tests."], "values": {"formation_energy_eV_per_atom": -3.443, "energy_above_hull_meV_per_atom": 0, "cohesive_energy_eV_per_atom": 6.21, "band_gap_eV": 3.78, "gap_is_direct": true, "least_direct_gap_eV": 3.78, "density_g_per_cm3": 6.6, "volume_Å3_per_atom": 12.78, "magnetic_order": "none", "formation_energy_with_spin_orbit_eV_per_atom": -3.439, "band_gap_with_spin_orbit_eV": 3.74, "least_direct_gap_with_spin_orbit_eV": 3.74, "dimensions_of_bonding": 2, "is_polar": false, "nearest_neighbours_Å": {"Ta–F": 1.88, "Ta–O": 1.88}, "neighbours": {"Ta": "2 O at 1.88 Å and 4 F (2 at 1.88 and 2 at 2.08 Å) [TaO₂F₄ octahedron, uneven bonds, angles 82 to 97°]", "O": "2 Ta at 1.88 Å (180° apart)", "F1": "2 Ta at 2.08 Å (180° apart)", "F2": "1 Ta at 1.88 Å"}, "shortest_distances_of_other_pairs_Å": {"Ta–Ta": 3.75}, "lowest_mixture_of_other_formulas": [{"formula": "TaF5", "space_group": "C2/m", "share_of_atoms": 0.6, "formation_energy_eV_per_atom": -3.488, "structure_is_from": "the Materials Project"}, {"formula": "TaO2F", "space_group": "P3_121", "share_of_atoms": 0.4, "formation_energy_eV_per_atom": -3.291, "structure_is_from": "our own calculations"}], "energy_above_that_mixture_meV_per_atom": -34}, "structure": {"cell": {"a": 8.191, "b": 5.57, "c": 5.6}, "sites": [["Ta", "4c", 0, 0.2239, 0.25], ["O", "4a", 0, 0, 0], ["F", "4b", 0, 0.5, 0], ["F", "8g", 0.2245, 0.2899, 0.25]], "relaxed_in": "r²SCAN+rVV10", "before_relaxation": {"source": "a calculated one from the Open Quantum Materials Database", "space_group": "Cmcm", "cell": {"a": 8.006, "b": 5.552, "c": 5.584}, "sites": [["Ta", "4c", 0, 0.2255, 0.25], ["O", "4a", 0, 0, 0], ["F", "4b", 0, 0.5, 0], ["F", "8g", 0.2319, 0.2926, 0.25]]}}, "notes_on_the_results": {"notes": ["Through its 2 O and 4 F, Ta shares corners with 4 Ta (Ta–O/F–Ta 180°).", "The strongest bonds, judged by their lengths, form layers, and the shortest contact between those is F–F at 2.82 Å.", "Another structure of this formula, one from the Materials Project in space group Immm, lies 105 meV per atom above the crystal.", "The relaxed crystal is itself among the listed phases, one from OQMD.", "No moments survive from a start with parallel spins.", "The band gap is direct, at the zone-boundary point k = (1, 0, 0). Here k is in the reciprocal axes of the conventional cell."]}, "run_times": {"relaxation_and_ground_state": ["The learned potential PET-MAD, first guess at the structure, which DFT may not use (10 atoms): 16 s on 4 vCPUs (AMD EPYC).", "r²SCAN+rVV10 single point, 2 runs (10 atoms): 4 s (48 k-points) and 9 s (72 k-points, spin-polarised) on 4 vCPUs (AMD EPYC).", "r²SCAN+rVV10 relaxation (10 atoms, 72 k-points, 9 steps): 13 s on 4 vCPUs (AMD EPYC).", "r²SCAN+rVV10 relaxation (10 atoms, 300 k-points, 2 steps): 5 s on 16 vCPUs (AMD EPYC).", "r²SCAN+rVV10 single point with band energies, 2 runs (10 atoms, 72 k-points): 6 s (bands at 4 k-points) and 10 s (bands at 92 k-points) on 4 vCPUs (AMD EPYC).", "r²SCAN+rVV10+SOC single point with band energies (10 atoms, 48 k-points, bands at 8 k-points): 6 s on 16 vCPUs (AMD EPYC).", "Together these used 6.8 vCPU-minutes."]}}